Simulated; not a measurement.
{"series": "O on P in GaP", "what_changes": "the dopant's concentration, and with it the shape of its ordered array", "about": "These values are gathered from the members' own records, and the series may have further members that aren't given here. A pair of members is compared in the methods that have both. The methods disagree on it if two put it in opposite orders, each by more than any stated margin, and it's otherwise too close to tell if one is within that margin. Signs are counted likewise. A percentage is null where the mean size is within the margin. Agreement between methods doesn't show that they're right.", "quantities": [{"quantity": "free electrons for each dopant, with holes negative", "methods_and_checks": ["Plane-wave PAW calculations in VASP 6.6.1 (our patched build) of ordered supercells with the undoped lattice, on r²SCAN's structures (with rVV10 in a layered host), with no spin–orbit coupling. Our own script unfolds their bands onto the host's."], "members": [{"member": "1.56% of the P sites (3.9×10²⁰ cm⁻³)", "note": "In TASK it has a moment. In TASK other states lie between the host's edges, so the cell's own gap is narrower.", "r²SCAN": 0.0, "TASK": 0.0, "LAK": 0.0}, {"member": "3.12% of the P sites (7.7×10²⁰ cm⁻³)", "note": "In TASK it has a moment. In TASK other states lie between the host's edges, so the cell's own gap is narrower.", "r²SCAN": 0.0, "TASK": 0.0, "LAK": 0.0}, {"member": "6.25% of the P sites (1.5×10²¹ cm⁻³)", "note": "In TASK it has a moment. ", "HSE06": 0.0, "r²SCAN": 0.0, "TASK": 0.0, "LAK": 0.0}], "agreement": {"margin": 0.15, "all methods": {"on_each_member's_sign": {"agree": 0, "disagree": 0, "too_close_to_tell": 3}, "on_each_pair's_order": {"agree": 0, "disagree": 0, "too_close_to_tell": 3}}, "TASK against r²SCAN": {"on_each_member's_sign": {"agree": 0, "disagree": 0, "too_close_to_tell": 3}, "on_each_pair's_order": {"agree": 0, "disagree": 0, "too_close_to_tell": 3}, "mean_difference": 0.0, "mean_absolute_difference_as_percent_of_the_mean_size": null, "mean_absolute_difference_in_changes_between_members_as_percent_of_their_mean_size": null}, "LAK against r²SCAN": {"on_each_member's_sign": {"agree": 0, "disagree": 0, "too_close_to_tell": 3}, "on_each_pair's_order": {"agree": 0, "disagree": 0, "too_close_to_tell": 3}, "mean_difference": 0.0, "mean_absolute_difference_as_percent_of_the_mean_size": null, "mean_absolute_difference_in_changes_between_members_as_percent_of_their_mean_size": null}}}, {"quantity": "the gap between the cell's own filled and empty bands, at the undoped lattice, in eV", "methods_and_checks": ["Plane-wave PAW calculations in VASP 6.6.1 (our patched build) of ordered supercells with the undoped lattice, on r²SCAN's structures (with rVV10 in a layered host), with no spin–orbit coupling. Our own script unfolds their bands onto the host's. It's over the k-points that were run, and counts the dopant's own bands. It's negative where they overlap, and isn't given where the carriers are clearly free or a band is partly filled. "], "members": [{"member": "1.56% of the P sites (3.9×10²⁰ cm⁻³)", "note": "In TASK it has a moment. In TASK other states lie between the host's edges, so the cell's own gap is narrower.", "TASK": -0.118}, {"member": "3.12% of the P sites (7.7×10²⁰ cm⁻³)", "note": "In TASK it has a moment. In TASK other states lie between the host's edges, so the cell's own gap is narrower.", "TASK": -0.167}, {"member": "6.25% of the P sites (1.5×10²¹ cm⁻³)", "note": "In TASK it has a moment. "}]}, {"quantity": "the change in the gap between the host's band edges, at the undoped lattice, in eV", "methods_and_checks": ["Plane-wave PAW calculations in VASP 6.6.1 (our patched build) of ordered supercells with the undoped lattice, on r²SCAN's structures (with rVV10 in a layered host), with no spin–orbit coupling. Our own script unfolds their bands onto the host's. None of these functionals has the carriers' dynamical screening, which narrows a real doped crystal's gap, and only the hybrid has part of their exchange. The gap's narrowing by carriers missed our check: for Si in β-Ga₂O₃ and Zn in GaAs, HSE06 gave only about 12% of that inferred from measurements, and the meta-GGAs about 5%. For 11 isovalent dopants in tetrahedral hosts and In₂O₃, HSE06's change of gap, with the lattice free, always had the measured sign, and a median error of 0.02 eV, or 18% (15 to 34% in the meta-GGAs). It missed our check on the differences between one host's dopants. The array's shape matters. For 147 dopants in two shapes of cell, scaled to one concentration, r²SCAN's change of gap differed by a median of 0.012 eV (28% of it), and for one in ten by over 0.04 eV, or more than its own size. The edges are the host's own, at Γ and at 0.86 of the way from Γ to X, and each is the mean of any states that the dopant splits, at one k-point of the cell. Its own states, a split-off one or another valley may lie further into the gap."], "members": [{"member": "1.56% of the P sites (3.9×10²⁰ cm⁻³)", "note": "In TASK it has a moment. In TASK other states lie between the host's edges, so the cell's own gap is narrower.", "r²SCAN": 0.061, "TASK": 0.058, "LAK": 0.058}, {"member": "3.12% of the P sites (7.7×10²⁰ cm⁻³)", "note": "In TASK it has a moment. In TASK other states lie between the host's edges, so the cell's own gap is narrower.", "r²SCAN": 0.127, "TASK": 0.123, "LAK": 0.121}, {"member": "6.25% of the P sites (1.5×10²¹ cm⁻³)", "note": "In TASK it has a moment. ", "HSE06": 0.244, "r²SCAN": 0.248, "TASK": 0.249, "LAK": 0.242}], "agreement": {"margin": 0.01, "all methods": {"on_each_member's_sign": {"agree": 3, "disagree": 0}, "on_each_pair's_order": {"agree": 3, "disagree": 0}}, "TASK against r²SCAN": {"on_each_member's_sign": {"agree": 3, "disagree": 0}, "on_each_pair's_order": {"agree": 3, "disagree": 0}, "mean_difference": -0.002, "mean_absolute_difference_as_percent_of_the_mean_size": 1.8, "mean_absolute_difference_in_changes_between_members_as_percent_of_their_mean_size": 2.7}, "LAK against r²SCAN": {"on_each_member's_sign": {"agree": 3, "disagree": 0}, "on_each_pair's_order": {"agree": 3, "disagree": 0}, "mean_difference": -0.005, "mean_absolute_difference_as_percent_of_the_mean_size": 3.4, "mean_absolute_difference_in_changes_between_members_as_percent_of_their_mean_size": 1.6}}}, {"quantity": "the change in the gap once the lattice is free, in eV", "methods_and_checks": ["Plane-wave PAW calculations in VASP 6.6.1 (our patched build) of ordered supercells with the undoped lattice, on r²SCAN's structures (with rVV10 in a layered host), with no spin–orbit coupling. Our own script unfolds their bands onto the host's. None of these functionals has the carriers' dynamical screening, which narrows a real doped crystal's gap, and only the hybrid has part of their exchange. The gap's narrowing by carriers missed our check: for Si in β-Ga₂O₃ and Zn in GaAs, HSE06 gave only about 12% of that inferred from measurements, and the meta-GGAs about 5%. For 11 isovalent dopants in tetrahedral hosts and In₂O₃, HSE06's change of gap, with the lattice free, always had the measured sign, and a median error of 0.02 eV, or 18% (15 to 34% in the meta-GGAs). It missed our check on the differences between one host's dopants. The array's shape matters. For 147 dopants in two shapes of cell, scaled to one concentration, r²SCAN's change of gap differed by a median of 0.012 eV (28% of it), and for one in ten by over 0.04 eV, or more than its own size. The edges are the host's own, at Γ and at 0.86 of the way from Γ to X, and each is the mean of any states that the dopant splits, at one k-point of the cell. Its own states, a split-off one or another valley may lie further into the gap. To that is added the undoped host's change of gap, in r²SCAN, under the strain that would free the doped cell."], "members": [{"member": "1.56% of the P sites (3.9×10²⁰ cm⁻³)", "note": "In TASK it has a moment. In TASK other states lie between the host's edges, so the cell's own gap is narrower.", "r²SCAN": 0.051, "TASK": 0.048, "LAK": 0.048}, {"member": "3.12% of the P sites (7.7×10²⁰ cm⁻³)", "note": "In TASK it has a moment. In TASK other states lie between the host's edges, so the cell's own gap is narrower.", "r²SCAN": 0.107, "TASK": 0.103, "LAK": 0.101}, {"member": "6.25% of the P sites (1.5×10²¹ cm⁻³)", "note": "In TASK it has a moment. ", "HSE06": 0.205, "r²SCAN": 0.209, "TASK": 0.209, "LAK": 0.202}], "agreement": {"margin": 0.01, "all methods": {"on_each_member's_sign": {"agree": 3, "disagree": 0}, "on_each_pair's_order": {"agree": 3, "disagree": 0}}, "TASK against r²SCAN": {"on_each_member's_sign": {"agree": 3, "disagree": 0}, "on_each_pair's_order": {"agree": 3, "disagree": 0}, "mean_difference": -0.00233, "mean_absolute_difference_as_percent_of_the_mean_size": 1.9, "mean_absolute_difference_in_changes_between_members_as_percent_of_their_mean_size": 2.5}, "LAK against r²SCAN": {"on_each_member's_sign": {"agree": 3, "disagree": 0}, "on_each_pair's_order": {"agree": 3, "disagree": 0}, "mean_difference": -0.00533, "mean_absolute_difference_as_percent_of_the_mean_size": 4.4, "mean_absolute_difference_in_changes_between_members_as_percent_of_their_mean_size": 2.5}}}, {"quantity": "the lattice's mean linear strain over the dopants' density, in Å³", "methods_and_checks": ["r²SCAN in VASP 6.6.1 (our patched build): the stress of an ordered supercell, relaxed at the undoped lattice, over the host's stiffness. Against measured lattices, for 17 dopants in Si, Ge, diamond, GaAs, GaSb and two oxides, the median error in the strain over the dopants' density was 0.25 Å³, or 9%, with every sign right, which passed our check. In those oxides, Nb's in SrTiO₃ was 1% too large, and Sn's in In₂O₃ 37% too small. It has no layered host."], "members": [{"member": "1.56% of the P sites (3.9×10²⁰ cm⁻³)", "note": "In TASK it has a moment. In TASK other states lie between the host's edges, so the cell's own gap is narrower.", "r²SCAN": -5.13}, {"member": "3.12% of the P sites (7.7×10²⁰ cm⁻³)", "note": "In TASK it has a moment. In TASK other states lie between the host's edges, so the cell's own gap is narrower.", "r²SCAN": -5.11}, {"member": "6.25% of the P sites (1.5×10²¹ cm⁻³)", "note": "In TASK it has a moment. ", "r²SCAN": -5.11}]}]}